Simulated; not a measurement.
{"formula": "SrGaSn", "space_group": "P-6m2", "property": "optical response and colour of a metal", "method": {"name": "r²SCAN", "program": "dft", "known_error": "In our tests on 21 metals, its reflectance near 633 nm missed the measured one by 4 percentage points in the median, but by 19 to 28 in copper, TiN and AuAl₂, and in an earlier test by 38 in VN."}, "notes": ["The spectrum is that of independent particles, without local fields or spin–orbit coupling. The free electrons' damping isn't calculated, but taken as 0.1 eV. The transitions between bands are smeared by 0.1 eV, and their lifetimes, which would smooth peaks and dips, are left out.", "A reflectance is a flat surface's at normal incidence, and the colour is that of its mirror reflection in daylight. They and ε are means over polarisations. The film is free-standing and has that mean ε, and the sunlight is AM1.5G. The sphere is far smaller than the wavelength, and a value for a range is a mean over photon energy. The dip is the lowest clear local minimum from 390 to 750 nm, and its place is only rough.", "The lowest plasmon is taken as the first energy at which ε₁ rises through zero with an ε₂ under 2, or under 5 if that zero is sharp. The strongest peak of energy loss can lie far higher. Over 8 eV ε₁ often grazes zero, so the plasmon can be many eV wide, and another zero could have counted. Its energy hasn't been tested against measurement."], "values": {"unscreened_plasma_energy_of_free_electrons_eV": 4.47, "least_unscreened_plasma_energy_over_polarisations_eV": 3.1, "polarisation_of_plasmon_and_onset": "across c", "lowest_plasmon_eV": 11.99, "interband_onset_eV": 0.54, "reflectance_percent": {"450 nm": 40, "550 nm": 48, "633 nm": 35, "650 nm": 33}, "permittivity_at_633_nm": {"ε1": 9.7, "ε2": 11}, "dip_in_reflectance": {"wavelength_nm": 680, "reflectance_percent": 32}, "interband_ε2": {"0.5 eV": 1.2, "0.75 eV": 25, "1 eV": 15, "1.25 eV": 9.3, "1.5 eV": 9.9, "2 eV": 12, "3 eV": 14, "5 eV": 5.6}, "colour_CIELAB": {"L*": 73, "a*": -11, "b*": 3, "C*": 12}, "sunlight_absorbed_by_an_opaque_piece_percent": 52, "daylight_through_a_10_nm_film_percent": 25, "width_of_hyperbolic_range_eV": 0.0, "absorption_of_a_small_sphere_in_water_um2_per_um3": {"400 to 700 nm": 13, "700 to 1350 nm": 12}, "mean_interband_ε2_from_800_to_2500_nm": 14}, "structure": {"cell": {"a": 4.554, "c": 4.785}, "sites": [["Sr", "1a", 0, 0, 0], ["Ga", "1d", "1/3", "2/3", 0.5], ["Sn", "1f", "2/3", "1/3", 0.5]], "relaxed_in": "r²SCAN", "starting_structure": "a guess, made by putting other elements into another crystal's structure, and relaxing or resizing it with learned potentials"}, "ground_state": {"method": "r²SCAN", "program": "dft", "energy_above_hull_meV_per_atom": 63, "magnetic_order": "none"}, "notes_on_the_results": {"notes": ["The free electrons' plasma energy is 4.47 eV (5.0 across c and 3.1 along c). The plasmon is given for light polarised across c, where the crystal conducts best. That polarisation's ε₁ first rises through zero at 1.24 eV, but with an ε₂ of 12 that is too damped to count as a plasmon. The lowest zero that is sharp, or has little loss, is the plasmon at 11.99 eV.", "Up to 8 eV, the mean ε₂ of the transitions between bands has local peaks of 27 at 0.8 eV, 21 at 2.3 eV and 14 at 3.1 eV. For light polarised across c, the ε₂ of the transitions between bands first reaches 1 at 0.54 eV. A clear window, in which it stays under 1 just above the plasmon, is looked for only where the plasmon lies under 5 eV.", "At 633 nm, by axis, ε is 12 + 15i across c and 4.1 + 2.7i along c. Depending on the polarisation, it reflects 44% across c and 17% along c, a contrast of 27 points.", "Between 0.5 and 5 eV, a small sphere of it in water absorbs with its most prominent peak at 1.51 eV, where its cross-section for each volume is 17 μm² per μm³ and ε is −2.1 + 4.2i for the polarisation that absorbs most. By 5 eV that cross-section has risen further, to 95. The sphere's plasmon needs ε₁ near −3.5 and a small ε₂.", "From 3.04 eV to 4.95 eV, ε₁ is negative for one polarisation and positive for another, and that is the widest of several such stretches. But to count as hyperbolic it has to be larger in size than ε₂ in both, and no such range is 0.05 eV wide. Within that stretch it comes nearest at 3.52 eV, where ε is −6.0 + 13i across c and 4.4 + 6.8i along c.", "The remaining notes are on the crystal's structure and ground state.", "The crystal lies 63 meV per atom above another structure of this formula, a measured one (COD 1539879) in space group P6_3/mmc."]}, "run_times": {"this_property": ["r²SCAN single point with independent-particle optics (3 atoms, 900 k-points, 49 bands, k·p interpolation between the k-points): 30 s on 4 vCPUs (Intel Xeon)."]}}